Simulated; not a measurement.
{"formula": "CrPSe3S", "space_group": "C2/m", "property": "surface energy and band edges", "of": {"face": "(1 1 -1)", "termination": "Se, with Se at 0.41 Å, P at 1.44 Å and Cr at 1.99 Å beneath it as cut"}, "method": {"name": "r²SCAN+rVV10 on a slab, with HSE06 for the band edges that are marked so", "program": "dft", "known_error": "Magnets with a gap are untested, and on ten faces of other crystals ionisation energies were on average 0.8 eV too low in r²SCAN and 0.4 eV off in HSE06, and up to 1.7 and 1.1 too low."}, "notes": ["The slab was started in the crystal's magnetic order, and no other was tried at the face.", "Layers, chains or molecules can stay where the learned potential left them, with forces under the limit, so the outer atoms' moves are unsure.", "The moments are sizes, for each element's outermost atoms, however deep those lie. Each is within a sphere whose radius is about 0.4 of its atom's shortest bond, so a change in that bond at the face changes the value by that alone.", "The cut isn't flat, but goes round some atoms.", "The cut breaks 3.3 Cr–Se (2.57 Å) bonds per nm², for the two new faces together.", "The slab's atoms weren't shaken in DFT, so any distortion that orders the orbitals at the face may have been missed. In our tests with a U on six faces whose ions have a choice of orbitals, shaking lowered two surface energies, by 12 and 23%.", "The slab is bare and stoichiometric. A learned potential (PET-OMat) chose its cut and starting positions, from which r²SCAN+rVV10 relaxed it, with its middle held. A reconstruction may have been missed.", "The remaining notes are on the crystal's structure and ground state.", "Without a U, the gap in r²SCAN+rVV10 of a compound with moments on an open d shell can be several times too narrow.", "r²SCAN+rVV10 can choose the wrong magnetic order, or give one to a crystal that really has none."], "values": {"surface_energy_J_per_m2": 0.36, "ionisation_energy_eV": 5.85, "electron_affinity_eV": 5.22, "ionisation_energy_hse06_eV": 6.25, "electron_affinity_hse06_eV": 4.97, "gap_at_face_eV": 0.64, "tensile_surface_stress_averaged_over_directions_N_per_m": 0.3, "outer_atoms_move_out_from_slab_middle_A": {"Se": -0.01}, "moment_within_spheres_of_topmost_atoms_μB": {"Cr": 2.78}, "their_moment_within_spheres_in_the_crystal_μB": {"Cr": 2.79}}, "structure": {"cell": {"a": 11.434, "b": 7.463, "c": 6.455, "beta": 90.91}, "sites": [["Cr", "4g", 0, 0.2415, 0], ["P", "4i", 0.2004, 0, 0.8383], ["Se", "4i", 0.3976, 0, 0.8061], ["Se", "8j", 0.1334, 0.2438, 0.6947], ["S", "4i", 0.1249, 0, 0.1314]], "relaxed_in": "r²SCAN+rVV10", "starting_structure": "a calculated one from the Open Quantum Materials Database", "slab": {"atoms": 120, "thickness_A": 22.5, "surface_cell": {"a": 6.83, "b": 17.95, "gamma": 94.8}}}, "ground_state": {"method": "r²SCAN+rVV10", "program": "dft", "energy_above_hull_meV_per_atom": 12, "magnetic_order": "antiferromagnetic"}, "run_times": {"this_property": ["The learned potential PET-OMat, first guess at the structure, which DFT may not use (24 atoms): 7 s on 4 vCPUs (Intel Xeon).", "The learned potential PET-OMat, screening and relaxations of candidate slabs, 4 runs: from 58 s (at most 96 atoms, 1 face) to 4.9 min (at most 96 atoms, 13 faces) on 16 vCPUs, summing to 11 min.", "r²SCAN+rVV10 relaxation in a fixed cell, 6 runs (spin-polarised, cell with vacuum): from 60 s (24 atoms, 16 k-points, 5 steps) to 4.8 min (120 atoms, 8 k-points, 5 steps) on 16 vCPUs (Intel Xeon), summing to 17 min.", "r²SCAN+rVV10 single point, 12 runs (spin-polarised): from 11 s (24 atoms, 9 k-points, cell with vacuum) to 8.8 min (120 atoms, 10 k-points, cell with vacuum) on 16 vCPUs (Intel Xeon), summing to 27 min.", "r²SCAN+rVV10 single point with band energies, 5 runs (spin-polarised): from 18 s (24 atoms, 18 k-points, bands at 1 k-point) to 15 min (120 atoms, 10 k-points, bands at 17 k-points, cell with vacuum) on 16 vCPUs (Intel Xeon), summing to 28 min.", "HSE06 single point (24 atoms, 18 k-points, spin-polarised): 43 s on 16 vCPUs (AMD EPYC).", "HSE06 single point, 3 runs (spin-polarised, cell with vacuum): from 87 s (24 atoms, 9 k-points) to 16 min (72 atoms, 3 k-points) on 16 vCPUs (Intel Xeon), summing to 32 min.", "Together these used 31 vCPU-hours.", "These runs were for 3 cuts of its faces together."]}}